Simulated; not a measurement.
{"formula": "MgFeGa4O8", "space_group": "Cm", "property": "infrared spectrum", "method": {"name": "r²SCAN+U (U = 2.5 eV on Fe), from the harmonic vibrations at Γ and the Born charges, with those charges from Berry phases, and with the electronic permittivity in HSE06", "program": "dft", "known_error": "In our tests of r²SCAN on 200 measured infrared and Raman lines of 41 crystals, half of the frequencies were within 1.6% and nine in ten within 7%, soft ones worst, but no intensity was compared with a measurement; none of those tests was on a magnet."}, "notes": ["In our tests HSE06's electronic permittivity was 5% below the measured one in MnO, and 7 to 25% below PBEsol+U's in four oxides.", "By symmetry, the optical modes are 23A′ + 16A″, seen in both Raman and infrared spectra.", "Only a few kinds of bond are examined in naming a mode's motion, so it may also stretch others.", "The lines are at their harmonic, transverse frequencies. Stability away from Γ wasn't calculated. Intensities are areas, averaged over directions and for a mole of the formula as it's written. A relative one has the largest as 100. Brackets give the direction of the field that is absorbed. Only the main shares of the kinetic energy are given.", "The remaining notes are on the crystal's structure and ground state.", "In our tests on oxides, the gap in r²SCAN with a U missed measured ones by 0.5 eV on average, and was about as often too wide as too narrow.", "r²SCAN+U can choose the wrong magnetic order, or give one to a crystal that really has none.", "With a U, an order of the d orbitals can distort a crystal far more than it really does."], "caution": "Some of these results are doubtful; see the notes after them.", "structure": {"cell": {"a": 10.239, "b": 5.908, "c": 5.887, "beta": 124.94}, "sites": [["Mg", "2a", 0, 0, 0], ["Fe", "2a", 0.377, 0, 0.1314], ["Ga", "2a", 0.3757, 0, 0.6394], ["Ga", "2a", 0.7585, 0, 0.2763], ["Ga", "4b", 0.1313, 0.2439, 0.6383], ["O", "2a", 0.1277, 0, 0.8536], ["O", "2a", 0.1382, 0, 0.4096], ["O", "2a", 0.6228, 0, 0.8728], ["O", "2a", 0.6301, 0, 0.4102], ["O", "4b", 0.3627, 0.2349, 0.8576], ["O", "4b", 0.3898, 0.2407, 0.407]], "relaxed_in": "r²SCAN+U (U = 2.5 eV on Fe)", "starting_structure": "a calculated one from the Alexandria database"}, "values": {"infrared_active_lines": 39, "strongest_line_cm-1": 356, "its_intensity_km_per_mol": 1730, "total_intensity_km_per_mol": 8774, "highest_polar_longitudinal_frequency_cm-1": 720, "lines": [{"frequency_cm-1": 78, "symmetry": "A″ (∥ b)", "relative_intensity": 0, "raman_active": true, "kinetic_energy": "O 76%, Ga 20%"}, {"frequency_cm-1": 130, "symmetry": "A′ (⊥ b)", "relative_intensity": 0, "raman_active": true, "kinetic_energy": "Ga 67%, Fe 26%"}, {"frequency_cm-1": 133, "symmetry": "A″ (∥ b)", "relative_intensity": 0, "raman_active": true, "kinetic_energy": "Ga 90%"}, {"frequency_cm-1": 143, "symmetry": "A″ (∥ b)", "relative_intensity": 0, "raman_active": true, "kinetic_energy": "Ga 51%, Fe 25%, O 24%"}, {"frequency_cm-1": 188, "symmetry": "A′ (⊥ b)", "relative_intensity": 2, "raman_active": true, "kinetic_energy": "Ga 64%, Fe 24%"}, {"frequency_cm-1": 191, "symmetry": "A″ (∥ b)", "relative_intensity": 0, "raman_active": true, "kinetic_energy": "Ga 88%"}, {"frequency_cm-1": 191, "symmetry": "A′ (⊥ b)", "relative_intensity": 0, "raman_active": true, "kinetic_energy": "Ga 86%"}, {"frequency_cm-1": 212, "symmetry": "A″ (∥ b)", "relative_intensity": 0, "raman_active": true, "kinetic_energy": "Ga 57%, Fe 37%"}, {"frequency_cm-1": 213, "symmetry": "A′ (⊥ b)", "relative_intensity": 0, "raman_active": true, "kinetic_energy": "Ga 56%, Fe 39%"}, {"frequency_cm-1": 250, "symmetry": "A″ (∥ b)", "relative_intensity": 0, "raman_active": true, "kinetic_energy": "Ga 41%, Mg 30%, O 26%"}, {"frequency_cm-1": 250, "symmetry": "A′ (⊥ b)", "relative_intensity": 3, "raman_active": true, "kinetic_energy": "Ga 35%, Mg 31%, O 25%"}, {"frequency_cm-1": 251, "symmetry": "A′ (⊥ b)", "relative_intensity": 2, "raman_active": true, "kinetic_energy": "Ga 39%, Mg 30%, O 23%"}, {"frequency_cm-1": 323, "symmetry": "A″ (∥ b)", "relative_intensity": 1, "raman_active": true, "kinetic_energy": "O 98%", "motion": "stretches Ga–O"}, {"frequency_cm-1": 324, "symmetry": "A′ (⊥ b)", "relative_intensity": 0, "raman_active": true, "kinetic_energy": "O 97%"}, {"frequency_cm-1": 331, "symmetry": "A″ (∥ b)", "relative_intensity": 3, "raman_active": true, "kinetic_energy": "O 96%", "motion": "stretches Ga–O"}, {"frequency_cm-1": 340, "symmetry": "A′ (⊥ b)", "relative_intensity": 34, "raman_active": true, "kinetic_energy": "O 88%"}, {"frequency_cm-1": 356, "symmetry": "A″ (∥ b)", "relative_intensity": 100, "raman_active": true, "kinetic_energy": "O 78%, Ga 21%", "motion": "stretches Ga–O"}, {"frequency_cm-1": 358, "symmetry": "A′ (⊥ b)", "relative_intensity": 86, "raman_active": true, "kinetic_energy": "O 62%, Fe 22%"}, {"frequency_cm-1": 368, "symmetry": "A′ (⊥ b)", "relative_intensity": 82, "raman_active": true, "kinetic_energy": "O 73%, Ga 18%", "motion": "stretches Ga–O"}, {"frequency_cm-1": 381, "symmetry": "A′ (⊥ b)", "relative_intensity": 7, "raman_active": true, "kinetic_energy": "Ga 68%, Mg 20%"}, {"frequency_cm-1": 385, "symmetry": "A′ (⊥ b)", "relative_intensity": 15, "raman_active": true, "kinetic_energy": "Ga 57%, Mg 18%"}, {"frequency_cm-1": 388, "symmetry": "A″ (∥ b)", "relative_intensity": 5, "raman_active": true, "kinetic_energy": "Ga 43%, Mg 42%"}, {"frequency_cm-1": 392, "symmetry": "A′ (⊥ b)", "relative_intensity": 9, "raman_active": true, "kinetic_energy": "Ga 40%, Mg 35%, O 16%"}, {"frequency_cm-1": 407, "symmetry": "A′ (⊥ b)", "relative_intensity": 8, "raman_active": true, "kinetic_energy": "O 87%"}, {"frequency_cm-1": 418, "symmetry": "A″ (∥ b)", "relative_intensity": 18, "raman_active": true, "kinetic_energy": "O 89%"}, {"frequency_cm-1": 445, "symmetry": "A″ (∥ b)", "relative_intensity": 0, "raman_active": true, "kinetic_energy": "O 92%", "motion": "stretches Ga–O"}, {"frequency_cm-1": 446, "symmetry": "A′ (⊥ b)", "relative_intensity": 0, "raman_active": true, "kinetic_energy": "O 84%", "motion": "stretches Ga–O"}, {"frequency_cm-1": 478, "symmetry": "A″ (∥ b)", "relative_intensity": 0, "raman_active": true, "kinetic_energy": "O 85%", "motion": "stretches Ga–O"}, {"frequency_cm-1": 502, "symmetry": "A′ (⊥ b)", "relative_intensity": 0, "raman_active": true, "kinetic_energy": "O 84%", "motion": "stretches Ga–O"}, {"frequency_cm-1": 535, "symmetry": "A′ (⊥ b)", "relative_intensity": 5, "raman_active": true, "kinetic_energy": "O 96%", "motion": "stretches Ga–O"}, {"frequency_cm-1": 539, "symmetry": "A″ (∥ b)", "relative_intensity": 0, "raman_active": true, "kinetic_energy": "O 97%", "motion": "stretches Ga–O"}, {"frequency_cm-1": 542, "symmetry": "A′ (⊥ b)", "relative_intensity": 23, "raman_active": true, "kinetic_energy": "O 91%"}, {"frequency_cm-1": 573, "symmetry": "A″ (∥ b)", "relative_intensity": 35, "raman_active": true, "kinetic_energy": "O 92%", "motion": "stretches Ga–O"}, {"frequency_cm-1": 579, "symmetry": "A′ (⊥ b)", "relative_intensity": 33, "raman_active": true, "kinetic_energy": "O 93%", "motion": "stretches Ga–O"}, {"frequency_cm-1": 592, "symmetry": "A′ (⊥ b)", "relative_intensity": 10, "raman_active": true, "kinetic_energy": "O 90%", "motion": "stretches Mg–O and Ga–O"}, {"frequency_cm-1": 630, "symmetry": "A″ (∥ b)", "relative_intensity": 7, "raman_active": true, "kinetic_energy": "O 88%", "motion": "stretches Mg–O and Ga–O"}, {"frequency_cm-1": 639, "symmetry": "A′ (⊥ b)", "relative_intensity": 10, "raman_active": true, "kinetic_energy": "O 86%", "motion": "stretches Mg–O and Ga–O"}, {"frequency_cm-1": 669, "symmetry": "A′ (⊥ b)", "relative_intensity": 2, "raman_active": true, "kinetic_energy": "O 99%", "motion": "stretches Ga–O"}, {"frequency_cm-1": 704, "symmetry": "A′ (⊥ b)", "relative_intensity": 0, "raman_active": true, "kinetic_energy": "O 99%", "motion": "stretches Ga–O and Mg–O"}]}, "ground_state": {"method": "r²SCAN+U", "program": "dft", "energy_above_hull_meV_per_atom": 46, "magnetic_order": "antiferromagnetic"}, "notes_on_the_results": {"notes": ["The second strongest line, at 358 cm⁻¹, is 86% as strong as the strongest, so a small error could make them change places.", "The Born charges, as means over directions and each element's atoms, are 2.09 for Mg, 2.04 for Fe, 3.11 for Ga and −2.07 for O. A line's dipole needn't follow from the mean Born charges, since their principal values run from −2.74 to −1.75 for O.", "The remaining notes are on the crystal's structure and ground state.", "The crystal's structure is within 0.1 Å of space group R3m.", "The crystal's relaxation began in space group R3m with 14 atoms in the primitive cell, and didn't keep that symmetry."]}, "run_times": {"this_property": ["r²SCAN+U finite-difference Γ-point phonons with their ground state (28 atoms, 160 k-points, spin-polarised): 39 min on 16 vCPUs (AMD EPYC).", "r²SCAN+U single point with Berry-phase polarisation, 51 runs (28 atoms, 7×7×7 k-mesh, spin-polarised): 36 s to 10 min each on 16 vCPUs, summing to 3.3 h.", "HSE06 single point (28 atoms, 30 k-points, spin-polarised): 8.7 min on 16 vCPUs (AMD EPYC).", "HSE06 DFPT permittivity and Born charges with their ground state (28 atoms, 30 k-points, spin-polarised): 57 min on 32 vCPUs (Intel Xeon).", "Together these used 97 vCPU-hours."]}}